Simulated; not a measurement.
{"title": "Selective deposition: RuO₄ [ruthenium tetroxide] on a layer of the inhibitor nPrCOOH [butanoic acid] on amorphous SiO₂ with 4.1 OH per nm²", "layer": {"each_molecule_binds_by": "nPrCOOH + OH* → C₄H₇O₂* + H₂O", "molecules_in_the_full_cell": 5, "molecules_per_nm2": 3.4, "note": "The layer is taken as given here, whether or not it would form and last at a process's temperature."}, "notation": "A star marks what is bound to the surface, and an inhibitor's group is written as its formula in square brackets.", "series": [{"series": "Selective deposition: RuO₄ [ruthenium tetroxide] on a layer of nPrCOOH [butanoic acid] on each surface", "what_changes": "the surface"}, {"series": "Selective deposition: each precursor on a layer of nPrCOOH [butanoic acid] on amorphous SiO₂ with 4.1 OH per nm²", "what_changes": "the precursor"}, {"series": "Selective deposition: RuO₄ [ruthenium tetroxide] on a layer of each inhibitor on amorphous SiO₂ with 4.1 OH per nm²", "what_changes": "the inhibitor"}], "method": {"slab": "The slab was cut from a glass that the learned potential PET-MAD-S 1.6 quenched from the melt, and that r²SCAN+rVV10 relaxed to zero stress. Its lower part is held, and the cut bonds there are capped with H or OH. That potential chose which silanols to condense, and annealed the top, and r²SCAN+rVV10 then chose among several forms. Learned potentials proposed the layer's packing. For this record DFT relaxed all but the 34 held atoms of the slab's 156 (Si₂₉C₂₀H₄₂O₆₅), in a periodic cell of 12.05 by 12.04 Å at 91° (1.45 nm²) that is 27.5 Å high. Those atoms and that height are the full layer's.", "dft": "Plane-wave PAW DFT, with a cutoff of 540 eV (around which the plane waves fade out), the Γ point alone, Gaussian smearing of 0.01 eV and a dipole correction. Each gas is one molecule in a box, at the same cutoff. Structures were converged on r²SCAN+rVV10's own forces, to 0.05 eV/Å, or at worst 0.1, unless a doubt says otherwise, by our optimiser, in which a learned potential only chooses the next point. Each energy is then a single point with a search for lower electronic states, magnetic ones included. The values in HSE06-D3(BJ), optB88-vdW and rev-vdW-DF2 are such single points on r²SCAN+rVV10's structures, and not those methods' own minima or saddles.", "search": "The structures were proposed by the potential PET-MAD (PET-MAD-S 1.6, learned from r²SCAN without spin), with D3(BJ) added. For binding, the whole precursor was dropped on the layer from up to 32 starts, and the lowest were briefly annealed with the layer. A reaction's own start counts as bound too, unless the potential's way in to it has a hump that would hinder it. A lower start behind such a hump is noted, or listed as a reaction if it binds by over 1.8 eV. Each search's energies count from the lowest, in DFT, of a few forms of the layer alone, among them any lower one that it had itself made. These reactions were searched, unless a note says otherwise: the sort that is fastest on the clean face and up to two others, at the roomiest places that the layer leaves, and the likeliest of a few sorts of attack on the inhibitor. For each, the precursor was lowered into the layer from up to 32 starts, held with its bonds half made, and annealed. The lowest structures were climbed to saddles, or scanned along those bonds. Where the top was low, the precursor was also drawn back out by stages, to look for a higher point on its way in. DFT then converged the best path's top and its products, but didn't follow the path between them. A saddle has a negative curvature in DFT along the reacting bonds, and may have soft unstable motions besides. Where none was reached, the top is a structure that springs held, without the springs' energy, which can lie above or below the true saddle. Where the way in has a top too, the values are for the one whose free energy at 500 K is estimated to be higher, and each rate takes whichever is higher by its own method and temperature. A second learned potential also annealed some of the best structures, and its structure is used where DFT found that clearly lower. A lower pose or path, or another reaction altogether, may exist.", "states": "All of these are r²SCAN+rVV10's, unless a key names another method. An atom's number is its place in the cell, and a bonded neighbour is any atom within about 1.3 times the sum of the covalent radii, which at a saddle can be a mere contact. Energies count from the surface before the step, with any arriving gas far away. Atoms' moments are Hirshfeld's. A slab's gap and edges are those of the whole thin slab at its k-points, surface states and underside included, so they aren't the material's own. The dipole is the whole cell's, and is positive where its positive end is on top. The room above a site is the mean distance to the inhibitors' nearest heavy atom from points 1.5, 3 and 4.5 Å above it, each counted up to 6 Å. Positions are those of the precursor and the atoms that hold it, with the vacuum along +z.", "rates": "Rates are by transition-state theory, from each named method's energies on r²SCAN+rVV10's structures, with a value for each temperature. The spread is the range of the methods' logarithms. rev-vdW-DF2 and optB88-vdW are close kin, so their agreement shows little. Gases are ideal, with their translation, rigid rotation, symmetry number and spin. Calculated vibrations are r²SCAN+rVV10's harmonic ones, of the whole molecule and of the surface's light atoms that it engages. A small imaginary one counts as real, and any under 50 cm⁻¹ is raised to that. Vibrations from the clean face are r²SCAN+rVV10's harmonic ones for the same sort of state without the inhibitor, so they leave out any entropy that crowding takes. Estimated vibrations come from a rule of ours, which turns a gas's rigid motions into soft vibrations and is fitted to calculated ones, so their prefactors are only typical ones. On 919 calculated states, most of them outside that fit, it misses the free energy's thermal part by 12% on average (about 13-fold in a rate at 280 °C), and by far more with bulky ligands, so it's shifted to match a like calculated state where there is one. Every site is taken to cover 0.2 nm², to match the calculated one, to ignore its neighbours and to trap each molecule that strikes it while it's empty. Desorption follows from that by detailed balance. “At once” marks a constant over kT/h, about 10¹³ s⁻¹, where this theory fails and no spread is given. A reaction's rate is how fast an unreacted site is converted for good, if that were its only reaction. A product can fall back until its by-product leaves, or until a further step uses it up, which is assumed to take a second. Only the time that a site spends unreacted is counted, so a rate can exceed that step's. The rate includes the wait for a molecule, so it can't exceed the collisions, and methods that all reach that limit may still differ on the barrier. Tunnelling, other conformers and a weakly bound molecule's free gliding are left out, so the spread isn't the whole error. These are single steps on an ideal face, and not rates of growth."}, "known_errors": ["This method's transition states missed our check against measurements: r²SCAN+rVV10 put 18 of 19, mostly of small molecules on silicon and metals, lower against the gas than experiments do, and was off by 0.38 eV on average (76% of their mean size, or 3.7 decades in a rate at 250 °C), and rev-vdW-DF2 by 0.30 eV (59%). A second check judged r²SCAN+rVV10's mean errors by pass marks that we fixed beforehand. Its measurements are mostly of small molecules, and its desorptions mostly of weakly bound ones, near 200 K. The 55 free-energy barriers to desorption from metals were 22% off, mostly too high, which passes, but is no better than guessing one value for all (rev-vdW-DF2 was 30% off, mostly too low, and misses). Without Au and Ag r²SCAN+rVV10's error is 32%, which would miss. The 31 on bare oxides and graphite were 18% off, which passes (rev-vdW-DF2 was 29% off, and misses). The 20 prefactors of desorption were 1.5 decades off, mostly too high, which only just passes, but is no better than guessing one value for all. The 16 free-energy barriers to a first reaction on metals were 26% off, mostly too low, which misses (rev-vdW-DF2 was 26% off, mostly too low, and misses). The 14 free-energy barriers to a layer's decomposition on metals were 51% off, mostly too high, which misses, and is no better than guessing one value for all (rev-vdW-DF2 was 50% off, and misses). The worst was four times too high, in a perfect layer that left its fragments no free site, and 3 more layers gave no value. The 10 chances that a precursor reacts at a collision were 4.2 decades off, too high in 8, which misses, and is no better than guessing one value for all (rev-vdW-DF2 was 4.0 decades off, too high in 8, and misses). About half of those references are our estimates from the dose that saturates a face, whereas the calculation is for its best site. The 12 chances that H₂ or CH₄ reacts at a collision with a metal were 1.6 decades off, too high in 12, which passes (rev-vdW-DF2 was 1.0 decades off, too high in 10, and passes). The 43 full layers' densities were 27% off, which misses. On metals the outcome was right for 42 of 43 molecules that react on heating, and 18 of 27 that leave whole, which misses. Another 5 of its slowest cases hadn't ended. No rate was checked for a precursor of Mo, Ru or Hf, on a native oxide, or for any precursor on a layer.", "The layer is one packing in a small periodic cell, on an ideal slab, and a missing molecule repeats in every cell. A real layer has a range of gaps, and boundaries and dirt, and can spread aside to make room. A co-reactant can also change it, as by hydrolysing a silane's remaining ligands. So these numbers don't say whether a real film grows. No barrier in a layer has been checked against a measurement.", "Forty cases on layers were searched again, from another seed and with twice the effort. In r²SCAN+rVV10, 76 bound states moved by 0.06 eV on average (5% of the binding), and three were lower by 0.2 to 0.9 eV. 126 reactions' tops moved by 0.15 eV (13% of their mean distance from the gas's level): 12 were lower by 0.2 to 1.3 eV, and 14 higher by 0.2 to 1.0. So the fastest rate at 250 °C moved over a hundredfold on 17 of 75 faces. Both searches share their potentials and their rules for sites, and can miss the same path.", "Outside the rates, energies are electronic ones, extrapolated to no smearing, with no zero-point, thermal or entropy terms and no spin–orbit coupling. They hold for this slab and coverage, and the slab's size wasn't varied for this case.", "These are calculated steps on ideal slabs, and no forecast of whether or where a film grows, even where the methods agree. A rule that we built on such steps called 22 of 50 published cases of selective deposition rightly (44%), where always saying “no selectivity” gets 25.", "The SiO₂ slab isn't in its lowest form. The values here count from the slab as it was prepared, unless they say otherwise."], "doubts": ["This is one patch of 1.5 nm² of one glass, whose sites differ from each other and from other patches'. It has strained small rings, and hollows about 5 Å deep."], "on_the_full_layer": {"the_layer_alone": {"room_above_the_roomiest_site_Å": 3.4, "gap_eV": {"r²SCAN+rVV10": 5.04, "HSE06-D3(BJ)": 6.45}, "band_edges_from_the_vacuum_eV": {"r²SCAN+rVV10": {"highest_filled": -6.74, "lowest_empty": -1.71}, "HSE06-D3(BJ)": {"highest_filled": -7.64, "lowest_empty": -1.19}}, "dipole_e_Å": -0.05}, "binding": {"value": {"quantity": "adsorption energy of the whole precursor, which is negative where it binds", "eV": {"r²SCAN+rVV10": -0.57, "HSE06-D3(BJ)": -0.54, "optB88-vdW": -0.6, "rev-vdW-DF2": -0.41}, "agreement": "The slab's 4 methods with dispersion agree on the sign, and span 0.19 eV, or 33% of r²SCAN+rVV10's value."}, "held_by": "no bond or hydrogen bond, going by distances", "shortest_distances_Å": {"its Ru to an inhibitor's O": 2.93}, "height_of_its_Ru_above_the_undisturbed_layer's_highest_heavy_atom_Å": -1.9, "bader_charge_of_the_bound_molecule_e": -0.04}, "reactions": [{"sort": "addition of the face's O–H to its oxo ligand", "equation": "O–H* + RuO₄ → O–RuO₃(OH)*", "outcome": "DFT converged a saddle. On the way in between the inhibitors, the potential found no hump that lay above both its own top of the reaction and a level 1.1 eV under the gas.", "doubts": ["Some of these results are doubtful; see the notes after them."], "values": [{"quantity": "energy of the saddle, from the layer and the gas apart", "eV": {"r²SCAN+rVV10": 1.43, "HSE06-D3(BJ)": 1.7, "optB88-vdW": 1.38, "rev-vdW-DF2": 1.61}, "agreement": "The slab's 4 methods with dispersion agree on the sign, and span 0.32 eV, or 22% of r²SCAN+rVV10's value."}, {"quantity": "barrier, from the bound precursor to the saddle", "eV": {"r²SCAN+rVV10": 1.99, "HSE06-D3(BJ)": 2.24, "optB88-vdW": 1.98, "rev-vdW-DF2": 2.02}, "agreement": "The slab's 4 methods with dispersion span 0.26 eV, or 13% of r²SCAN+rVV10's value."}, {"quantity": "that top less the same reaction's on the clean face, each from its own reactants apart, in its own cell and at its own best site, which needn't be the same one", "eV": {"r²SCAN+rVV10": 0.79, "HSE06-D3(BJ)": 0.89, "optB88-vdW": 0.84, "rev-vdW-DF2": 0.9}, "agreement": "The slab's 4 methods with dispersion agree on the sign, and span 0.11 eV, or 14% of r²SCAN+rVV10's value."}, {"quantity": "reaction energy with all the products on the surface, from the layer and the gas apart", "eV": {"r²SCAN+rVV10": 1.27, "HSE06-D3(BJ)": 1.56, "optB88-vdW": 1.21, "rev-vdW-DF2": 1.52}, "agreement": "The slab's 4 methods with dispersion agree on the sign, and span 0.35 eV, or 28% of r²SCAN+rVV10's value."}], "notes": ["In HSE06-D3(BJ) the atoms' moments differ much from r²SCAN+rVV10's in the products on the surface."], "states": [{"state": "the reaction's top", "energy_eV": 1.43, "lengths_Å": {"H91–O159": 1.1, "Ru157–O90": 2.32, "O90–H91": 1.35}, "height_of_its_Ru_above_the_undisturbed_layer's_highest_heavy_atom_Å": -2.8, "bonded_neighbours_Å": {"O90": "Si72 1.60, Ru157 2.32", "H91": "O159 1.10", "Ru157": "O160 1.68, O161 1.68, O158 1.68, O159 1.81, O90 2.32", "O159": "H91 1.10, Ru157 1.81"}, "bader_charges_e": {"O90": -1.44, "H91": 0.65, "Ru157": 2.42, "O159": -0.85}, "gap_eV": {"r²SCAN+rVV10": 0.21, "HSE06-D3(BJ)": 0.91}, "dipole_e_Å": 0.14}, {"state": "the products on the surface", "energy_eV": 1.27, "lengths_Å": {"H91–O159": 0.97, "Ru157–O90": 2.04, "O90–H91": 1.96}, "height_of_its_Ru_above_the_undisturbed_layer's_highest_heavy_atom_Å": -3.0, "bonded_neighbours_Å": {"O90": "Si72 1.62, Ru157 2.04", "H91": "O159 0.97", "Ru157": "O161 1.68, O160 1.68, O158 1.69, O159 1.90, O90 2.04", "O159": "H91 0.97, Ru157 1.90"}, "bader_charges_e": {"O90": -1.37, "H91": 0.61, "Ru157": 2.44, "O159": -0.92}, "gap_eV": {"r²SCAN+rVV10": 0.47, "HSE06-D3(BJ)": 1.45}, "dipole_e_Å": -0.01}], "notes_on_the_results": {"doubts": ["Its saddle wasn't followed down to the reactants and the products."]}}, {"sort": "an attack at a C–H bond of the inhibitor's, whose carbon is bonded to C", "equation": "[C₄H₆O₂]H* + RuO₄ → [C₄H₆O₂]ORuO₂(OH)*", "outcome": "DFT converged a saddle, which in the learned potential leads from the whole precursor to the products. On the way in between the inhibitors, the potential found no hump that lay above both its own top of the reaction and a level 1.1 eV under the gas.", "values": [{"quantity": "energy of the saddle, from the layer and the gas apart", "eV": {"r²SCAN+rVV10": 0.56, "HSE06-D3(BJ)": 0.54, "optB88-vdW": 0.5, "rev-vdW-DF2": 0.62}, "agreement": "The slab's 4 methods with dispersion agree on the sign, and span 0.12 eV, or 21% of r²SCAN+rVV10's value."}, {"quantity": "barrier, from the bound precursor to the saddle", "eV": {"r²SCAN+rVV10": 1.13, "HSE06-D3(BJ)": 1.07, "optB88-vdW": 1.1, "rev-vdW-DF2": 1.03}, "agreement": "The slab's 4 methods with dispersion span 0.10 eV, or 9% of r²SCAN+rVV10's value."}, {"quantity": "reaction energy with all the products on the surface, from the layer and the gas apart", "eV": {"r²SCAN+rVV10": -1.43, "HSE06-D3(BJ)": -2.12, "optB88-vdW": -1.25, "rev-vdW-DF2": -1.1}, "agreement": "The slab's 4 methods with dispersion agree on the sign, and span 1.02 eV, or 71% of r²SCAN+rVV10's value."}], "notes": ["In HSE06-D3(BJ) the atoms' moments differ much from r²SCAN+rVV10's in the reaction's top."], "states": [{"state": "the reaction's top", "energy_eV": 0.56, "lengths_Å": {"H101–O158": 1.15, "C93–O159": 2.47, "C93–H101": 1.43}, "height_of_its_Ru_above_the_undisturbed_layer's_highest_heavy_atom_Å": -0.8, "bonded_neighbours_Å": {"C93": "H102 1.10, C92 1.49, C94 1.50", "H101": "O158 1.15", "O158": "H101 1.15, Ru157 1.78", "O159": "Ru157 1.73"}, "bader_charges_e": {"C93": -0.06, "H101": 0.4, "O158": -0.77, "O159": -0.68}, "gap_eV": {"r²SCAN+rVV10": 1.65, "HSE06-D3(BJ)": 2.67}, "dipole_e_Å": -0.42}, {"state": "the products on the surface", "energy_eV": -1.43, "lengths_Å": {"H101–O158": 0.98, "C93–O159": 1.44, "C93–H101": 2.73}, "height_of_its_Ru_above_the_undisturbed_layer's_highest_heavy_atom_Å": -0.9, "bonded_neighbours_Å": {"C93": "H102 1.09, O159 1.44, C92 1.52, C94 1.55", "H101": "O158 0.98", "O158": "H101 0.98, Ru157 1.87", "O159": "C93 1.44, Ru157 1.88"}, "bader_charges_e": {"C93": 0.51, "H101": 0.62, "O158": -0.98, "O159": -0.95}, "gap_eV": {"r²SCAN+rVV10": 1.28, "HSE06-D3(BJ)": 2.71}, "dipole_e_Å": -0.44}], "positions_Å": {"the reaction's top": "C92 14.95 2.51 15.83; C93 14.48 1.63 16.94; C94 13.00 1.46 17.13; H101 15.10 1.82 18.22; H102 15.03 0.68 16.99; Ru157 14.96 3.49 19.80; O158 15.49 1.87 19.30; O159 14.23 3.70 18.25; O160 13.77 3.42 20.99; O161 16.23 4.58 20.02"}}], "rates": {"celsius": [150, 250, 350], "gas_pressure_Pa": 10, "log10_collisions_with_a_site_per_second": [4.3, 4.3, 4.2], "the_whole_molecule": {"vibrations": "estimated", "entropy_of_adsorption_J_per_mol_K_at_250_C_and_1_bar": -141, "desorption": {"log10_prefactor_per_second_at_250_C": 15.4, "arrhenius_activation_energy_eV_at_250_C": {"r²SCAN+rVV10": 0.45, "rev-vdW-DF2": 0.3, "optB88-vdW": 0.48, "HSE06-D3(BJ)": 0.42}, "log10_rate_constant_per_second": {"r²SCAN+rVV10": [10.0, 11.0, 11.7], "rev-vdW-DF2": [11.9, 12.6, 13.0], "optB88-vdW": [9.6, 10.7, 11.5], "HSE06-D3(BJ)": [10.4, 11.3, 12.0], "spread": [2.3, 1.9, 1.5]}}, "log10_share_of_sites_taken_if_it_did_not_react": {"r²SCAN+rVV10": [-5.7, -6.8, -7.5], "rev-vdW-DF2": [-7.6, -8.3, -8.8], "optB88-vdW": [-5.3, -6.5, -7.3], "HSE06-D3(BJ)": [-6.1, -7.1, -7.8], "spread": [2.3, 1.8, 1.5]}}, "reactions": [{"equation": "O–H* + RuO₄ → O–RuO₃(OH)*", "note": "By r²SCAN+rVV10 at 150 °C its product mostly falls back, so its rate rests on the assumed further step, and would be higher if that is quicker.", "vibrations": "from the clean face and estimated", "over_its_transition_state_from_the_bound_molecule": {"log10_prefactor_per_second_at_250_C": 11.2, "log10_rate_constant_per_second": {"r²SCAN+rVV10": [-10.8, -6.6, -3.7], "rev-vdW-DF2": [-11.0, -6.8, -3.9], "optB88-vdW": [-10.6, -6.4, -3.6], "HSE06-D3(BJ)": [-13.7, -8.9, -5.7], "spread": [3.1, 2.5, 2.1]}}, "log10_rate_per_site_per_second_if_it_were_the_only_reaction": {"r²SCAN+rVV10": [-28.2, -25.1, -23.0], "rev-vdW-DF2": [-31.2, -27.6, -25.1], "optB88-vdW": [-27.5, -24.6, -22.6], "HSE06-D3(BJ)": [-31.7, -27.9, -25.4], "spread": [4.2, 3.3, 2.8]}}, {"equation": "[C₄H₆O₂]H* + RuO₄ → [C₄H₆O₂]ORuO₂(OH)*, where the inhibitor's group is in square brackets", "vibrations": "calculated and estimated", "over_its_transition_state_from_the_bound_molecule": {"log10_prefactor_per_second_at_250_C": 12.3, "arrhenius_activation_energy_eV_at_250_C": {"r²SCAN+rVV10": 0.99, "rev-vdW-DF2": 0.89, "optB88-vdW": 0.96, "HSE06-D3(BJ)": 0.93}, "log10_rate_constant_per_second": {"r²SCAN+rVV10": [0.6, 2.9, 4.4], "rev-vdW-DF2": [1.8, 3.8, 5.2], "optB88-vdW": [0.9, 3.1, 4.6], "HSE06-D3(BJ)": [1.2, 3.4, 4.8], "spread": [1.2, 0.9, 0.8]}}, "log10_reverse_rate_constant_per_second": {"r²SCAN+rVV10": [-9.0, -4.8, -1.9], "rev-vdW-DF2": [-5.8, -2.2, 0.3], "optB88-vdW": [-6.2, -2.5, 0.0], "HSE06-D3(BJ)": [-17.0, -11.2, -7.3], "spread": [11.2, 9.0, 7.6]}, "log10_chance_that_a_colliding_molecule_reacts_before_it_leaves": {"r²SCAN+rVV10": [-9.4, -8.2, -7.4], "rev-vdW-DF2": [-10.1, -8.8, -8.3], "optB88-vdW": [-8.7, -7.6, -7.2], "HSE06-D3(BJ)": [-9.1, -8.0, -7.2], "spread": [1.4, 1.2, 1.1]}, "log10_rate_per_site_per_second_if_it_were_the_only_reaction": {"r²SCAN+rVV10": [-5.1, -3.9, -3.1], "rev-vdW-DF2": [-5.8, -4.5, -4.1], "optB88-vdW": [-4.4, -3.4, -2.9], "HSE06-D3(BJ)": [-4.8, -3.7, -2.9], "spread": [1.4, 1.1, 1.2]}}]}}, "on_the_layer_with_one_molecule_missing": {"the_layer_alone": {"room_above_the_roomiest_site_Å": 3.6, "gap_eV": {"r²SCAN+rVV10": 4.82, "HSE06-D3(BJ)": 6.23}, "band_edges_from_the_vacuum_eV": {"r²SCAN+rVV10": {"highest_filled": -6.58, "lowest_empty": -1.76}, "HSE06-D3(BJ)": {"highest_filled": -7.49, "lowest_empty": -1.26}}, "dipole_e_Å": 0.1}, "binding": {"value": {"quantity": "adsorption energy of the whole precursor, which is negative where it binds", "eV": {"r²SCAN+rVV10": -0.58, "HSE06-D3(BJ)": -0.51, "optB88-vdW": -0.58, "rev-vdW-DF2": -0.38}, "agreement": "The slab's 4 methods with dispersion agree on the sign, and span 0.20 eV, or 34% of r²SCAN+rVV10's value."}, "held_by": "no bond or hydrogen bond, going by distances", "shortest_distances_Å": {"its Ru to the face's O": 3.0}, "height_of_its_Ru_above_the_undisturbed_layer's_highest_heavy_atom_Å": -2.2, "bader_charge_of_the_bound_molecule_e": -0.05}, "reactions": [{"sort": "addition of the face's O–H to its oxo ligand", "equation": "O–H* + RuO₄ → O–RuO₃(OH)*", "outcome": "DFT converged a saddle, which in the learned potential leads from the whole precursor to the products. On the way in between the inhibitors, the potential found no hump that lay above both its own top of the reaction and a level 1.1 eV under the gas.", "values": [{"quantity": "energy of the saddle, from the layer and the gas apart", "eV": {"r²SCAN+rVV10": 0.68, "HSE06-D3(BJ)": 0.83, "optB88-vdW": 0.64, "rev-vdW-DF2": 0.77}, "agreement": "The slab's 4 methods with dispersion agree on the sign, and span 0.19 eV, or 28% of r²SCAN+rVV10's value."}, {"quantity": "barrier, from the bound precursor to the saddle", "eV": {"r²SCAN+rVV10": 1.26, "HSE06-D3(BJ)": 1.34, "optB88-vdW": 1.22, "rev-vdW-DF2": 1.16}, "agreement": "The slab's 4 methods with dispersion span 0.18 eV, or 14% of r²SCAN+rVV10's value."}, {"quantity": "that top less the same reaction's on the clean face, each from its own reactants apart, in its own cell and at its own best site, which needn't be the same one", "eV": {"r²SCAN+rVV10": 0.05, "HSE06-D3(BJ)": 0.02, "optB88-vdW": 0.11, "rev-vdW-DF2": 0.06}, "agreement": "The slab's 4 methods with dispersion agree on the sign, and span 0.09 eV, about a value near zero."}, {"quantity": "reaction energy with all the products on the surface, from the layer and the gas apart", "eV": {"r²SCAN+rVV10": 0.63, "HSE06-D3(BJ)": 0.74, "optB88-vdW": 0.58, "rev-vdW-DF2": 0.74}, "agreement": "The slab's 4 methods with dispersion agree on the sign, and span 0.16 eV, or 25% of r²SCAN+rVV10's value."}], "notes": ["In HSE06-D3(BJ) the atoms' moments differ much from r²SCAN+rVV10's in the products on the surface."], "states": [{"state": "the reaction's top", "energy_eV": 0.68, "lengths_Å": {"H91–O147": 1.06, "Ru146–O92": 2.21, "O90–H91": 1.42, "H93–O90": 1.08, "O92–H93": 1.32}, "height_of_its_Ru_above_the_undisturbed_layer's_highest_heavy_atom_Å": -2.6, "bonded_neighbours_Å": {"O90": "H93 1.08, Si72 1.61", "H91": "O147 1.06", "O92": "Si74 1.61, Ru146 2.21", "H93": "O90 1.08", "Ru146": "O149 1.67, O150 1.68, O148 1.68, O147 1.81, O92 2.21", "O147": "H91 1.06, Ru146 1.81"}, "bader_charges_e": {"O90": -1.49, "H91": 0.66, "O92": -1.45, "H93": 0.65, "Ru146": 2.47, "O147": -0.9}, "gap_eV": {"r²SCAN+rVV10": 0.44, "HSE06-D3(BJ)": 1.44}, "dipole_e_Å": -0.14}, {"state": "the products on the surface", "energy_eV": 0.63, "lengths_Å": {"H91–O147": 0.98, "Ru146–O92": 2.07, "O90–H91": 1.87, "H93–O90": 1.0, "O92–H93": 1.54}, "height_of_its_Ru_above_the_undisturbed_layer's_highest_heavy_atom_Å": -2.6, "bonded_neighbours_Å": {"O90": "H93 1.00, Si72 1.61", "H91": "O147 0.98", "O92": "Si74 1.62, Ru146 2.07", "H93": "O90 1.00", "Ru146": "O149 1.67, O150 1.68, O148 1.68, O147 1.88, O92 2.07", "O147": "H91 0.98, Ru146 1.88"}, "bader_charges_e": {"O90": -1.5, "H91": 0.63, "O92": -1.4, "H93": 0.64, "Ru146": 2.46, "O147": -0.93}, "gap_eV": {"r²SCAN+rVV10": 0.43, "HSE06-D3(BJ)": 1.52}, "dipole_e_Å": -0.18}]}, {"sort": "an attack at a C–H bond of the inhibitor's, whose carbon is bonded to C", "equation": "[C₄H₆O₂]H* + RuO₄ → [C₄H₆O₂]ORuO₂(OH)*", "outcome": "DFT converged a saddle, which in the learned potential leads from the whole precursor to the products. On the way in between the inhibitors, the potential found no hump that lay above both its own top of the reaction and a level 1.1 eV under the gas.", "values": [{"quantity": "energy of the saddle, from the layer and the gas apart", "eV": {"r²SCAN+rVV10": 0.63, "HSE06-D3(BJ)": 0.6, "optB88-vdW": 0.57, "rev-vdW-DF2": 0.71}, "agreement": "The slab's 4 methods with dispersion agree on the sign, and span 0.14 eV, or 22% of r²SCAN+rVV10's value."}, {"quantity": "barrier, from the bound precursor to the saddle", "eV": {"r²SCAN+rVV10": 1.21, "HSE06-D3(BJ)": 1.11, "optB88-vdW": 1.15, "rev-vdW-DF2": 1.09}, "agreement": "The slab's 4 methods with dispersion span 0.12 eV, or 10% of r²SCAN+rVV10's value."}, {"quantity": "reaction energy with all the products on the surface, from the layer and the gas apart", "eV": {"r²SCAN+rVV10": -1.09, "HSE06-D3(BJ)": -1.73, "optB88-vdW": -0.82, "rev-vdW-DF2": -0.66}, "agreement": "The slab's 4 methods with dispersion agree on the sign, and span 1.07 eV, or 98% of r²SCAN+rVV10's value."}], "notes": ["In HSE06-D3(BJ) the atoms' moments differ much from r²SCAN+rVV10's in the reaction's top."], "states": [{"state": "the reaction's top", "energy_eV": 0.63, "lengths_Å": {"H105–O147": 1.12, "C96–O148": 2.61, "C96–H105": 1.48}, "height_of_its_Ru_above_the_undisturbed_layer's_highest_heavy_atom_Å": -2.4, "bonded_neighbours_Å": {"C96": "H106 1.09, C97 1.47, C95 1.49", "H105": "O147 1.12", "O147": "H105 1.12, Ru146 1.78", "O148": "Ru146 1.72"}, "bader_charges_e": {"C96": -0.1, "H105": 0.44, "O147": -0.79, "O148": -0.64}, "gap_eV": {"r²SCAN+rVV10": 1.23, "HSE06-D3(BJ)": 2.48}, "dipole_e_Å": 0.01}, {"state": "the products on the surface", "energy_eV": -1.09, "lengths_Å": {"H105–O147": 0.97, "C96–O148": 1.44, "C96–H105": 2.54}, "height_of_its_Ru_above_the_undisturbed_layer's_highest_heavy_atom_Å": -3.1, "bonded_neighbours_Å": {"C96": "H106 1.10, O148 1.44, C95 1.52, C97 1.54", "H105": "O147 0.97", "O147": "H105 0.97, Ru146 1.88", "O148": "C96 1.44, Ru146 1.90"}, "bader_charges_e": {"C96": 0.5, "H105": 0.56, "O147": -0.95, "O148": -0.97}, "gap_eV": {"r²SCAN+rVV10": 1.41, "HSE06-D3(BJ)": 2.84}, "dipole_e_Å": -0.2}], "positions_Å": {"the reaction's top": "C95 14.47 0.98 17.25; C96 12.98 0.89 17.26; C97 12.34 0.68 15.95; H105 12.88 -0.11 18.35; H106 12.42 1.57 17.91; Ru146 13.17 -2.41 18.30; O147 13.17 -0.85 19.14; O148 12.56 -1.66 16.88; O149 14.73 -2.98 18.04; O150 12.05 -3.50 18.95"}}], "rates": {"celsius": [150, 250, 350], "gas_pressure_Pa": 10, "log10_collisions_with_a_site_per_second": [4.3, 4.3, 4.2], "the_whole_molecule": {"vibrations": "estimated", "entropy_of_adsorption_J_per_mol_K_at_250_C_and_1_bar": -141, "desorption": {"log10_prefactor_per_second_at_250_C": 15.4, "arrhenius_activation_energy_eV_at_250_C": {"r²SCAN+rVV10": 0.47, "rev-vdW-DF2": 0.27, "optB88-vdW": 0.46, "HSE06-D3(BJ)": 0.4}, "log10_rate_constant_per_second": {"r²SCAN+rVV10": [9.8, 10.9, 11.6], "rev-vdW-DF2": [12.1, 12.8, "at once"], "optB88-vdW": [9.9, 10.9, 11.6], "HSE06-D3(BJ)": [10.6, 11.6, 12.2], "spread": [2.3, 1.9, null]}}, "log10_share_of_sites_taken_if_it_did_not_react": {"r²SCAN+rVV10": [-5.5, -6.7, -7.4], "rev-vdW-DF2": [-7.8, -8.5, -9.0], "optB88-vdW": [-5.6, -6.7, -7.4], "HSE06-D3(BJ)": [-6.3, -7.3, -8.0], "spread": [2.3, 1.8, 1.6]}}, "reactions": [{"equation": "O–H* + RuO₄ → O–RuO₃(OH)*", "note": "By r²SCAN+rVV10 at 150 °C its product mostly falls back, so its rate rests on the assumed further step, and would be higher if that is quicker.", "vibrations": "from the clean face and estimated", "over_its_transition_state_from_the_bound_molecule": {"log10_prefactor_per_second_at_250_C": 11.2, "log10_rate_constant_per_second": {"r²SCAN+rVV10": [-2.1, 0.5, 2.2], "rev-vdW-DF2": [-0.8, 1.5, 3.0], "optB88-vdW": [-1.5, 0.9, 2.6], "HSE06-D3(BJ)": [-3.0, -0.3, 1.6], "spread": [2.2, 1.8, 1.4]}}, "log10_rate_per_site_per_second_if_it_were_the_only_reaction": {"r²SCAN+rVV10": [-20.6, -19.0, -17.9], "rev-vdW-DF2": [-21.9, -20.1, -18.8], "optB88-vdW": [-19.9, -18.4, -17.4], "HSE06-D3(BJ)": [-21.9, -20.0, -18.7], "spread": [2.0, 1.7, 1.4]}}, {"equation": "[C₄H₆O₂]H* + RuO₄ → [C₄H₆O₂]ORuO₂(OH)*, where the inhibitor's group is in square brackets", "vibrations": "calculated and estimated", "over_its_transition_state_from_the_bound_molecule": {"log10_prefactor_per_second_at_250_C": 12.2, "arrhenius_activation_energy_eV_at_250_C": {"r²SCAN+rVV10": 1.08, "rev-vdW-DF2": 0.96, "optB88-vdW": 1.02, "HSE06-D3(BJ)": 0.98}, "log10_rate_constant_per_second": {"r²SCAN+rVV10": [-0.6, 1.8, 3.5], "rev-vdW-DF2": [0.8, 3.0, 4.5], "optB88-vdW": [0.1, 2.4, 4.0], "HSE06-D3(BJ)": [0.5, 2.8, 4.3], "spread": [1.4, 1.2, 1.0]}}, "log10_reverse_rate_constant_per_second": {"r²SCAN+rVV10": [-6.1, -2.5, 0.0], "rev-vdW-DF2": [-1.9, 1.0, 2.9], "optB88-vdW": [-2.1, 0.8, 2.7], "HSE06-D3(BJ)": [-13.4, -8.4, -4.9], "spread": [11.5, 9.4, 7.8]}, "log10_chance_that_a_colliding_molecule_reacts_before_it_leaves": {"r²SCAN+rVV10": [-10.5, -9.1, -8.4], "rev-vdW-DF2": [-11.4, -10.8, -11.6], "optB88-vdW": [-9.8, -9.4, -10.4], "HSE06-D3(BJ)": [-10.1, -8.8, -7.9], "spread": [1.6, 2.0, 3.7]}, "log10_rate_per_site_per_second_if_it_were_the_only_reaction": {"r²SCAN+rVV10": [-6.2, -4.9, -4.2], "rev-vdW-DF2": [-7.1, -6.6, -7.4], "optB88-vdW": [-5.5, -5.1, -6.2], "HSE06-D3(BJ)": [-5.8, -4.6, -3.7], "spread": [1.6, 2.0, 3.7]}}]}}, "run_times": ["annealing of the layer with the learned potential PET-MAD and D3(BJ), 2 runs (145 to 156 atoms): 395 to 523 s each on 16 vCPUs (AMD EPYC, Intel Xeon).", "search for the precursor's poses on the layer with the learned potential PET-MAD and D3(BJ), 2 runs (150 to 161 atoms): 914 to 1,200 s each on 16 vCPUs (AMD EPYC).", "search for the precursor's reaction in the layer with the learned potential PET-MAD and D3(BJ), 4 runs (150 to 161 atoms): 1,429 to 3,537 s each on 16 vCPUs (AMD EPYC, Intel Xeon).", "r²SCAN+rVV10 relaxation of a molecule in the DFT code, with the learned potential PET-MAD choosing the steps (5 atoms): 27 s on 8 vCPUs (AMD EPYC).", "r²SCAN+rVV10 single point of a molecule in the DFT code, with a search for lower electronic states (5 atoms): 35 s on 8 vCPUs (AMD EPYC).", "r²SCAN+rVV10 relaxation, with the learned potential PET-MAD choosing the steps, 23 runs (145 to 161 atoms): 31 to 847 s each on 16 vCPUs (AMD EPYC, Intel Xeon).", "anneals by molecular dynamics, and relaxations with a learned potential, and not DFT, 9 runs (150 to 161 atoms): 145 to 213 s each on one shared H100.", "r²SCAN+rVV10 single point, with a search for lower electronic states, 13 runs (145 to 161 atoms): 68 to 2,487 s each on 16 vCPUs (AMD EPYC, Intel Xeon).", "r²SCAN+rVV10 search for a saddle in the DFT code, with the learned potential PET-MAD choosing the steps, 7 runs (150 to 161 atoms): 122 to 458 s each on 16 vCPUs (AMD EPYC, Intel Xeon).", "rev-vdW-DF2 single point, with a search for lower electronic states, 3 runs (145 to 156 atoms): 45 to 152 s each on 16 vCPUs (AMD EPYC, Intel Xeon).", "optB88-vdW single point, with a search for lower electronic states, 3 runs (145 to 156 atoms): 43 to 107 s each on 16 vCPUs (AMD EPYC, Intel Xeon).", "HSE06-D3(BJ) single point, with a search for lower electronic states, 3 runs (145 to 156 atoms): 177 to 567 s each on 16 vCPUs (AMD EPYC, Intel Xeon).", "rev-vdW-DF2 single point of a molecule in the DFT code, with a search for lower electronic states (5 atoms): 14 s on 8 vCPUs (AMD EPYC).", "optB88-vdW single point of a molecule in the DFT code, with a search for lower electronic states (5 atoms): 13 s on 8 vCPUs (AMD EPYC).", "HSE06-D3(BJ) single point of a molecule in the DFT code, with a search for lower electronic states (5 atoms): 16 s on 8 vCPUs (AMD EPYC).", "rev-vdW-DF2 single points on 5 structures in the DFT code, with a search for lower electronic states, 2 runs (150 to 161 atoms): 351 to 372 s each on 16 vCPUs (AMD EPYC).", "optB88-vdW single points on 5 structures in the DFT code, with a search for lower electronic states, 2 runs (150 to 161 atoms): 463 to 1,090 s each on 16 vCPUs (AMD EPYC, Intel Xeon).", "HSE06-D3(BJ) single points on 5 structures in the DFT code, with a search for lower electronic states, 2 runs (150 to 161 atoms): 2,001 to 5,874 s each on 16 vCPUs (AMD EPYC, Intel Xeon).", "r²SCAN+rVV10 force constants by finite differences in the DFT code, 4 runs (145 to 161 atoms): 204 to 1,447 s each on 16 vCPUs (AMD EPYC, Intel Xeon).", "r²SCAN+rVV10 force constants by finite differences in the DFT code (5 atoms): 96 s on 8 vCPUs (AMD EPYC)."]}